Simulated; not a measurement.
{"formula": "Cu2CdSnTe3S", "space_group": "Cm", "property": "self-trapping of a carrier as a small polaron", "of": {"carrier": "hole"}, "method": {"name": "r²SCAN+rVV10 supercell at one k-point, searched from several distortions in PBEsol, with the carrier's self-interaction avoided by taking its energy from an orbital of the distorted, neutral cell and its forces from a run with a twentieth of it", "program": "VASP 6.6.1, with our DFT code for the permittivities", "known_error": "In 34 cases in oxides and halides, of which only three were free holes, it agreed with measurement on whether a carrier traps itself."}, "notes": ["A starting distortion around a single atom was calculated for Cu, Te and S, and for no other element.", "Only a few of the crystal's bonds and sites were distorted, so a trap elsewhere isn't ruled out.", "The values leave out spin–orbit coupling.", "The remaining notes are on the crystal's structure and ground state.", "The ground state's two gaps alone don't show whether spin–orbit coupling has inverted the bands.", "r²SCAN+rVV10 puts Cu's and Ag's filled d levels too high, so such a compound's gap is typically 0.6 to 1.1 eV too narrow, and can close."], "structure": {"cell": {"a": 8.544, "b": 8.569, "c": 7.3, "beta": 125.2}, "sites": [["Cu", "4b", 0, 0.2241, 0], ["Cd", "2a", 0.4687, 0, 0.4588], ["Sn", "2a", 0.0053, 0, 0.4693], ["Te", "2a", 0.6062, 0, 0.1873], ["Te", "4b", 0.1336, 0.25, 0.763], ["S", "2a", 0.101, 0, 0.2046]], "relaxed_in": "r²SCAN+rVV10", "starting_structure": "a calculated one from the Open Quantum Materials Database"}, "values": {"trapping_energy_eV": 0.0}, "ground_state": {"method": "r²SCAN+rVV10", "program": "our DFT code", "energy_above_hull_meV_per_atom": 32, "magnetic_order": "none"}, "notes_on_the_results": {"notes": ["The supercell has 48 atoms, and its images lie 11.3 Å apart. In that cell, at one mean-value k-point, away from Γ, VASP relaxed seven starting distortions with PBEsol, in which none bound the hole, and then the likeliest of them with r²SCAN+rVV10. In r²SCAN+rVV10, at that k-point, the undistorted cell's highest filled orbital is 52% on Cu, 33% on Te and 10% on S, counting only what lies within spheres about the atoms.", "No self-trapped hole was found. From the likeliest starting structure it spread too far to count as localised in both functionals, even when the forces that it exerts on the atoms were artificially increased. So the trapping energy is given as 0. A large polaron, wider than the cell, isn't ruled out."]}, "run_times": {"this_property": ["Our DFT code, r²SCAN single point, 2 runs (8 atoms): 8 s (45 k-points) and 16 s (180 k-points) on 4 vCPUs (AMD EPYC).", "Our DFT code, r²SCAN single point with band energies (8 atoms, 5×5×5 k-mesh, bands at 172 k-points): 20 s on 16 vCPUs (AMD EPYC).", "Our DFT code, r²SCAN single point with band energies, 2 runs (8 atoms, 5×5×5 k-mesh): 13 s (bands at 10 k-points) and 15 s (bands at 15 k-points) on 4 vCPUs (AMD EPYC).", "Our DFT code, r²SCAN DFPT permittivity and Born charges with their ground state (8 atoms, 45 k-points): 7.6 min on 4 vCPUs (AMD EPYC 9R45).", "Our DFT code, r²SCAN DFPT Γ-point phonons with their ground state (8 atoms, 45 k-points): 41 min on 4 vCPUs (Intel Xeon 6975P-C)."]}}